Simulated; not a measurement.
{"formula": "Pt2CuGa3", "space_group": "R-3c", "property": "plasma frequency and Fermi velocity", "method": {"name": "r²SCAN", "program": "The DFT code and BoltzTraP2 26.3.1", "known_error": "In our tests on 28 metals, its plasma frequencies missed the measured ones by 13% in the median and were mostly too high, most of all in the magnets Fe and FeSn, at 1.7 and 2.6 times the measured."}, "notes": ["BoltzTraP2 interpolated the bands from 2045 irreducible k-points. The sums over the Fermi surface are at 300 K, without spin–orbit coupling. The plasma frequency is Drude's, unscreened. All electrons are taken to have one mean free path λ, which isn't calculated. Correlations that make electrons heavier are left out."], "values": {"plasma_frequency_eV": 6.03, "rms_fermi_velocity_1e5_m_per_s": 8.58, "resistivity_times_mean_free_path_1e-16_ohm_m2": 12.4, "lowest_plasma_frequency_eV": 4.46, "highest_plasma_frequency_eV": 6.67, "resistivity_times_mean_free_path_along_best_axis_1e-16_ohm_m2": 10.2, "resistivity_times_mean_free_path_along_worst_axis_1e-16_ohm_m2": 21.5}, "structure": {"cell": {"a": 6.62, "c": 15.686}, "sites": [["Pt", "12c", 0, 0, 0.1611], ["Cu", "6b", 0, 0, 0], ["Ga", "18e", 0.3269, 0, 0.25]], "relaxed_in": "r²SCAN", "starting_structure": "a calculated one from the Alexandria database"}, "ground_state": {"method": "r²SCAN", "program": "dft", "energy_above_hull_meV_per_atom": 62, "magnetic_order": "none"}, "notes_on_the_results": {"notes": ["The plasma frequency is 6.67 eV in the ab plane and 4.46 along c, with a root mean square of 6.03. On their own k-mesh, these sums have 0.31 states per eV and atom at the Fermi level.", "The resistivity times λ is 10.2 × 10⁻¹⁶ Ω m² in the ab plane and 21.5 along c, with a harmonic mean of 12.4."]}, "run_times": {"this_property": ["r²SCAN single point with band energies (12 atoms, 6×6×6 k-mesh, bands at 44 k-points): 24 s on 4 vCPUs (Intel Xeon).", "r²SCAN single point with band energies, 9 runs (12 atoms, 6×6×6 k-mesh): from 15 s (bands at 116 k-points) to 1.7 min (bands at 1,023 k-points) on 16 vCPUs, summing to 5.5 min.", "BoltzTraP2, band interpolation and Boltzmann transport, 5 runs (12 atoms, 4 bands): from 7 s (44 irreducible k-points) to 60 s (2,045 irreducible k-points) on 4 vCPUs (AMD EPYC), summing to 2.2 min.", "Together these used 99 vCPU-minutes."]}}